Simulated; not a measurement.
{"material": "amorphous Hf₆₂La₂₄Al₁₄ oxide", "family": "optical oxide films and glasses", "design": {"base": "Hf", "second": "Al", "second_percent": 14, "third": "La", "third_percent": 24, "fourth": null, "fourth_percent": 0}, "nominal_atomic_percent": {"Al": 4.98, "Hf": 22.06, "La": 8.54, "O": 64.41}, "method": "One cell of this glass, which learned potentials quenched from the melt and DFT then relaxed. One cell's values scatter about the glass's. Springs kept the hot anions from pairing. So fast a quench leaves more disorder than a real glass has, and the composition may really crystallise or unmix. VASP then calculated the cells in r²SCAN+rVV10 at one k-point, without spin. A cell counts as relaxed if no force is over 0.15 eV/Å. A learned potential proposes how the ions follow a strain or a field, and directions in which it slides are pinned. That can leave one cell's modulus a fifth too high. The moduli are Voigt's averages, an upper bound. Neighbours are counted within 1.32 times the cation's usual distance to its three nearest anions, and their means are over the cations. The mean bond length averages each kind of bond's median. The formation energy is from the elements' crystals and molecules, whose runs had their own cutoff and k-meshes, with no correction. The electrons' responses are plain r²SCAN's. The spectrum is of independent electrons on a finer mesh, with the empty bands raised by HSE06's shift. Tauc's line is fitted where α is 30,000 to 200,000 per cm, and no gap is given where it ends well below the cells' lowest transitions. The index is at 633 nm, from ε∞ in a finite field, with that spectrum's dispersion.", "check_against_measurements": {"summary": "Against measurements on dense films and bulk glasses of oxides and oxynitrides, this method's mean error, and its root-mean-square error in a change, were: density 1% low and 5% (45 cases); Young's modulus 18% low and 21% (29 cases); index 1% high and 3% (34 cases); dielectric constant κ 3% low and 37% (76 cases); Tauc gap 13% low and 23% (31 cases, and 1 with no value). Over amorphous materials of all sorts, they were 1% high and 2% for 50 bond lengths, and 1% high and 13% for 53 coordination numbers. No formation energy or thermal conductivity was compared.", "properties": {"density": {"bar": "met", "least_change_taken_as_resolved": "12%"}, "Young's modulus": {"bar": "missed, with an error in a change of 21% (23% among films), against a bar of 11% and 64% for predicting no change", "least_change_taken_as_resolved": "26%"}, "refractive index": {"bar": "missed, with an error in a change of 4.1% among films, against a bar of 3.5% and 19% for predicting no change", "least_change_taken_as_resolved": "7%"}, "dielectric constant κ": {"bar": "missed, with an error in a change of 37% (45% among films), against a bar of 15% and 90% for predicting no change", "least_change_taken_as_resolved": "57%"}, "Tauc gap": {"bar": "missed, with an error in a change of 23%, against a bar of 9% and 39% for predicting no change", "least_change_taken_as_resolved": "26%"}, "mean bond length": {"bar": "missed, with an error in a change of 2.7% among films, against a bar of 2% and 22% for predicting no change", "least_change_taken_as_resolved": "4%"}, "mean coordination number": {"bar": "missed, with an error in a change of 13% (15% among films), against a bar of 10% and 69% for predicting no change", "least_change_taken_as_resolved": "17%"}}}, "atoms_in_the_cell": {"Al": 5, "Hf": 22, "La": 9, "O": 65}, "density_g_per_cm3": 7.705, "youngs_modulus_gpa": 116.389, "mean_coordination": 6.111, "mean_bond_length_angstrom": 2.179, "formation_energy_ev_per_atom": -3.694, "bulk_modulus_gpa": 118.331, "shear_modulus_gpa": 43.557, "failures": [], "structure_from_the_learned_potential": {"cubic_cell_side_angstrom": 11.135, "positions_angstrom": {"Al": [[0.346, 9.227, 7.262], [6.64, 10.776, 10.468], [6.221, 5.852, 0.42], [0.058, 3.55, 8.188], [6.614, 10.15, 2.398]], "Hf": [[4.413, 0.863, 6.613], [3.449, 4.077, 7.092], [6.245, 5.645, 8.208], [2.235, 0.537, 8.543], [0.129, 1.308, 6.124], [5.732, 3.95, 4.824], [7.549, 2.094, 8.181], [7.353, 6.803, 2.961], [7.736, 8.566, 7.928], [10.437, 2.675, 2.936], [1.204, 7.771, 0.403], [5.526, 8.706, 5.668], [3.757, 10.853, 1.229], [10.2, 6.794, 8.526], [7.608, 1.361, 5.081], [2.513, 5.563, 9.624], [0.443, 10.648, 1.664], [1.135, 2.489, 11.047], [8.976, 8.235, 0.473], [2.111, 6.94, 6.309], [10.09, 10.781, 9.717], [11.077, 6.683, 3.122]], "La": [[8.997, 4.57, 10.754], [7.056, 2.318, 1.883], [9.152, 4.753, 5.574], [2.255, 9.828, 4.723], [4.596, 2.69, 10.363], [4.339, 8.606, 9.238], [9.377, 9.697, 4.364], [2.909, 2.486, 3.366], [3.687, 6.564, 3.202]], "O": [[6.019, 2.162, 3.978], [9.76, 9.097, 8.111], [2.579, 1.132, 10.451], [11.101, 0.717, 11.106], [1.064, 2.773, 1.83], [3.148, 6.624, 8.013], [4.372, 4.385, 3.44], [9.193, 7.144, 3.91], [9.258, 3.091, 1.275], [8.774, 7.334, 9.852], [1.698, 6.625, 1.955], [5.958, 6.57, 9.972], [2.157, 9.557, 0.738], [0.74, 1.834, 8.13], [9.321, 0.698, 5.789], [0.62, 6.634, 9.833], [5.754, 7.692, 7.434], [5.279, 4.978, 6.539], [8.08, 6.547, 7.492], [10.436, 6.942, 1.144], [8.432, 10.067, 10.639], [4.867, 9.894, 2.525], [0.731, 10.3, 8.704], [4.576, 10.447, 5.352], [1.638, 4.42, 8.087], [8.678, 2.655, 3.919], [3.721, 7.798, 5.253], [6.55, 9.635, 9.043], [2.077, 8.937, 6.9], [7.445, 3.195, 6.228], [0.007, 9.049, 2.783], [6.523, 1.318, 9.714], [2.571, 3.941, 10.855], [6.814, 0.181, 1.087], [10.277, 0.574, 2.736], [7.411, 10.948, 3.77], [9.159, 1.139, 8.752], [10.767, 9.242, 0.06], [0.097, 10.22, 5.787], [5.523, 6.537, 1.839], [2.621, 5.121, 5.582], [4.877, 10.312, 10.812], [10.479, 3.144, 6.563], [9.97, 4.912, 8.249], [3.958, 10.718, 8.126], [7.505, 9.259, 6.112], [2.997, 7.169, 10.728], [4.105, 2.716, 5.651], [7.899, 6.335, 0.985], [7.772, 8.795, 2.079], [7.289, 3.995, 8.881], [7.195, 5.09, 4.025], [1.247, 7.374, 4.472], [2.143, 0.152, 2.652], [0.704, 2.111, 4.429], [0.114, 7.362, 6.941], [6.387, 4.09, 0.415], [6.443, 0.975, 6.841], [2.247, 0.65, 6.298], [6.096, 7.802, 4.077], [3.641, 2.186, 8.112], [4.257, 1.685, 1.497], [10.948, 3.483, 10.014], [4.377, 4.622, 8.942], [10.663, 4.745, 3.573]]}}, "structure_relaxed_by_dft": {"cubic_cell_side_angstrom": 11.104, "positions_angstrom": {"Al": [[0.36, 9.193, 7.256], [6.611, 10.75, 10.431], [6.2, 5.852, 0.409], [0.048, 3.528, 8.17], [6.564, 10.099, 2.401]], "Hf": [[4.407, 0.869, 6.594], [3.436, 4.078, 7.075], [6.211, 5.632, 8.179], [2.244, 0.534, 8.529], [0.132, 1.291, 6.116], [5.724, 3.939, 4.814], [7.537, 2.098, 8.154], [7.344, 6.786, 2.953], [7.71, 8.531, 7.918], [10.406, 2.68, 2.946], [1.191, 7.746, 0.391], [5.527, 8.712, 5.646], [3.727, 10.829, 1.212], [10.164, 6.777, 8.48], [7.573, 1.343, 5.07], [2.496, 5.536, 9.593], [0.428, 10.612, 1.658], [1.129, 2.474, 11.022], [8.939, 8.217, 0.464], [2.115, 6.923, 6.278], [10.066, 10.743, 9.687], [11.052, 6.676, 3.108]], "La": [[8.966, 4.565, 10.717], [7.04, 2.302, 1.872], [9.127, 4.756, 5.574], [2.258, 9.803, 4.706], [4.596, 2.686, 10.349], [4.312, 8.577, 9.194], [9.348, 9.672, 4.346], [2.909, 2.49, 3.371], [3.686, 6.575, 3.186]], "O": [[5.988, 2.146, 3.965], [9.745, 9.062, 8.091], [2.576, 1.105, 10.45], [11.061, 0.716, 11.084], [1.06, 2.791, 1.832], [3.17, 6.543, 7.961], [4.359, 4.39, 3.43], [9.173, 7.131, 3.912], [9.238, 3.082, 1.278], [8.747, 7.314, 9.81], [1.697, 6.598, 1.941], [5.943, 6.579, 9.935], [2.14, 9.533, 0.725], [0.744, 1.822, 8.13], [9.292, 0.689, 5.778], [0.605, 6.602, 9.798], [5.745, 7.677, 7.407], [5.253, 4.978, 6.511], [8.064, 6.516, 7.449], [10.402, 6.913, 1.136], [8.396, 10.04, 10.605], [4.816, 9.827, 2.508], [0.747, 10.257, 8.699], [4.57, 10.447, 5.311], [1.618, 4.404, 8.064], [8.643, 2.645, 3.914], [3.729, 7.789, 5.245], [6.522, 9.614, 9.013], [2.099, 8.902, 6.923], [7.392, 3.187, 6.205], [0.006, 8.993, 2.761], [6.526, 1.327, 9.702], [2.56, 3.921, 10.815], [6.774, 0.156, 1.089], [10.242, 0.557, 2.745], [7.358, 10.894, 3.772], [9.149, 1.142, 8.727], [10.727, 9.218, 0.058], [0.109, 10.184, 5.784], [5.517, 6.535, 1.832], [2.58, 5.086, 5.553], [4.849, 10.285, 10.766], [10.437, 3.116, 6.553], [9.944, 4.891, 8.217], [3.961, 10.687, 8.098], [7.502, 9.241, 6.101], [2.982, 7.153, 10.679], [4.097, 2.713, 5.64], [7.88, 6.329, 0.973], [7.751, 8.774, 2.073], [7.276, 3.997, 8.846], [7.18, 5.081, 4.014], [1.274, 7.386, 4.442], [2.133, 0.151, 2.647], [0.701, 2.101, 4.423], [0.127, 7.338, 6.901], [6.376, 4.091, 0.413], [6.43, 0.961, 6.835], [2.245, 0.653, 6.281], [6.101, 7.802, 4.065], [3.628, 2.186, 8.099], [4.248, 1.688, 1.496], [10.908, 3.468, 9.99], [4.38, 4.607, 8.936], [10.634, 4.735, 3.584]]}}, "run_times": ["melt and quench on the learned potential PET-MAD-S 1.6 (with VASP's single points, to correct its pressure), 6 runs (96 to 104 atoms): 6,024 to 8,509 s each on 4 vCPUs (AMD EPYC).", "r²SCAN+rVV10 relaxation in VASP, 6 runs (96 to 104 atoms): 339 to 832 s each on 16 vCPUs (AMD EPYC, Intel Xeon).", "r²SCAN response to a field in VASP, 4 runs (96 to 104 atoms): 1,770 to 3,020 s each on 16 vCPUs (AMD EPYC, Intel Xeon).", "r²SCAN+rVV10 force constants in VASP, 4 runs (96 to 104 atoms): 714 to 1,196 s each on 16 vCPUs (AMD EPYC, Intel Xeon).", "r²SCAN+rVV10 elastic constants in VASP, 6 runs (96 to 104 atoms): 1,048 to 2,717 s each on 16 vCPUs (AMD EPYC, Intel Xeon).", "HSE06 levels in VASP, 4 runs (96 to 104 atoms): 224 to 409 s each on 16 vCPUs (Intel Xeon).", "r²SCAN optical spectrum in VASP, 4 runs (96 to 104 atoms): 770 to 1,151 s each on 16 vCPUs (AMD EPYC, Intel Xeon)."]}